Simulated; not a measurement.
{"formula": "YCuSn", "space_group": "P6_3/mmc", "property": "Mössbauer parameters", "of": {"nucleus": "119Sn"}, "method": {"name": "r²SCAN", "program": "dft", "known_error": "In our tests its isomer shifts missed 27 measured ones by 0.12 mm/s on average, and its splittings were typically a quarter off, and too large for tin(II)."}, "notes": ["The parameters are for atoms at rest. Velocities are for the γ ray of 23.87 keV. The splitting has the sign of eQVzz, for the excited level's tabulated quadrupole moment Q of −132 mb (Stone, IAEA, INDC(NDS)-0833, 2021).", "The isomer shift is against CaSnO₃ or SnO₂, from the density at the nucleus by a straight line that is fitted to the measured shifts of 27 sites. How well it ranks similar crystals hasn't been tested.", "Spin–orbit coupling is left out, which can move the gradients at and beside Sn. In our tests it moved some heavy elements' by next to nothing, and Bi's in Bi₂Se₃ by over half."], "caution": "The crystal's structure or ground state is in some doubt; see the notes after the results.", "values": {"sites": {"Sn": {"isomer_shift_mm_per_s": 1.63, "quadrupole_splitting_mm_per_s": -0.25, "Vzz_1e21_V_per_m2": 3.02, "asymmetry": 0, "Vzz_axis": "along c"}}}, "structure": {"cell": {"a": 4.466, "c": 7.599}, "sites": [["Y", "2a", 0, 0, 0], ["Cu", "2c", "1/3", "2/3", 0.25], ["Sn", "2d", "1/3", "2/3", 0.75]], "relaxed_in": "r²SCAN", "starting_structure": "a calculated one from the Open Quantum Materials Database"}, "ground_state": {"method": "r²SCAN", "program": "dft", "energy_above_hull_meV_per_atom": 50, "magnetic_order": "none"}, "notes_on_the_results": {"notes": ["By Löwdin's projections, Sn's valence shell holds 1.37 s and 3.51 p electrons, of which the p orbital along the axis of Vzz holds 1.19 electrons, and the two across it 1.16 each on average. These counts move charge from anions to cations, so they compare only between sites with like neighbours, and to about 0.03 electron. In our tests an imbalance of under 0.2 electron followed the gradient poorly. In a few test crystals an s electron was worth about +3.6 mm/s of shift, and a p electron −0.4.", "The remaining notes are on the crystal's structure and ground state.", "The crystal lies 50 meV per atom above another structure of this formula, one from our own calculations in space group F-43m."]}, "run_times": {"this_property": ["r²SCAN single point with electric field gradients, 2 runs (6 atoms): 19 s (1,764 k-points) and 30 s (3,564 k-points) on 4 vCPUs (Intel Xeon).", "r²SCAN single point (6 atoms, 847 k-points): 19 s on 4 vCPUs (Intel Xeon).", "Together these used 4.5 vCPU-minutes."]}}